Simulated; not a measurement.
{"film": "RuAl", "face": "RuAl(110)", "precursor": "RuF5", "co_reactants": ["Al(CH3CH(CH2)CH3)3"], "abbreviations": {"CH3CH(CH2)CH3": "isobutyl, C4H9"}, "about": "A calculated cycle of thermal atomic layer deposition (ALD), in growth on one face of the film itself, so it says nothing of nucleation on another material. Its values are calculated, and use a measurement only where they say so. The precursor and the process may never have been tried, and volatility wasn't calculated. * marks an adsorbed species, (g) a gas and (s) a solid. Formulas show which atoms are joined, and no multiple bonds.", "caveat": "In rev-vdW-DF2's tests of this slab with Cl, CO and an adatom, a finer k-mesh than the energies' moved an energy of adsorption by up to 0.007 eV (0.4%), a wider cell (where the site was the same) by 0.01 eV (0.6%), and more held layers by 0.05 eV (2.7%), where the percentages are of those energies' mean size. The clean slab has no moment in rev-vdW-DF2, but r²SCAN+rVV10 has a magnetic state that is 1 meV an atom lower, which isn't used.", "series": ["Thermal ALD on RuAl(110) with Al(CH3CH(CH2)CH3)3, in which the metal's precursor changes", "Thermal ALD on RuAl(110) from RuF5, in which the co-reactant changes", "Thermal ALD from RuF5 and Al(CH3CH(CH2)CH3)3, in which the film or its face changes"], "conditions": "RuF5 at 10 Pa for 2 s, then Al(CH3CH(CH2)CH3)3 at 100 Pa for 10 s, each followed by 5 s in vacuum. Single RuF5 units are in equilibrium with larger molecules, which are taken to land as such units with no barrier. ", "method": {"slab": "The slab was cut from the crystal at rev-vdW-DF2's lattice (a = 2.993 Å), and is 6.3 Å thick, with its lowest 50% of atoms held and Al and Ru outermost. In rev-vdW-DF2 its surface energy is 42% above that of the lowest face that was tried, (100), at chemical potentials midway between those of the film's equilibria with its two neighbouring solids.", "dft": "Plane-wave PAW DFT in our DFT code. Each adsorbed fragment and each step was calculated alone on a slab about 11 to 14 Å wide. Learned potentials proposed poses and paths, and rev-vdW-DF2 gave the structures and the adsorbates' harmonic vibrations. r²SCAN+rVV10, optB88-vdW and RPBE are single points on those. optB88-vdW is close kin to rev-vdW-DF2, so their agreement shows little. RPBE has no dispersion, and can leave a molecule unbound on those structures, which acts as a false barrier to its landing, so its kinetics means little for bulky precursors. r²SCAN+rVV10 would make this slab a magnet, so for states with a moment it ran without spin, and rev-vdW-DF2's change with spin was added. ", "network": "The steps were listed by rule: the loss of each ligand, the scissions of small fragments, chosen transfers of H and of ligands, and the ways to volatile products. A step outside that list may be faster. A metal complex or silane that any of our cycles doses is taken only in the pose in which it lands, even where a step makes it on the face. Some have a form that is lower by 0.2 to about 2 eV, so such a step can be far too slow. A larger ligand breaks down only by the one or two routes that a rough search with the learned potential PET-MAD found easiest, and takes H in one order. That choice matters: for one Ru precursor, adding other cycles' carbon fragments cut the growth 7 to 600 times, and the precursor's own deposition thousands of times. The co-reactant by itself runs on all this cycle's steps, which depend on the precursor's ligands, so its own deposit, and whether growth counts as self-limited, can differ greatly between cycles on one face.", "rates": "Harmonic transition-state theory, on the adsorbates' own modes less a saddle's lowest, with those under 50 cm⁻¹ raised to that, and ideal gases with their full entropy. There's no tunnelling, and equivalent paths count once. Diffusion and a molecule's landing in its adsorbed state are assumed to have no barrier. An atom joins or leaves a solid, with no barrier, as a bare adatom. On a flat face a lone one usually lies well above the solid, so the last ligand may leave more easily at a real step or island. A metal atom can also do so with one of the face's O, as at a kink, and in a further run with one halogen. Either can give etching, which may or may not be real. Where DFT's layers of a compound film's own elements, or of Al or Zn, gather into islands, atoms also pass straight between those and the solids, which can speed etching as well as growth, though a step's values are a lone adatom's. Other atoms first have to leave theirs.", "simulation": "Our own mean-field rate equations, with 15 sites a nm² and nothing fitted to measurements, ran from the clean face for up to 100 cycles. Residues can go on building up for thousands, so even a growth that isn't marked as still changing may later fall, or stop. By-products never return, one with a metal, Si or B but no C or H leaves no faster than its vapour pressure in that functional allows (where it isn't also a reactant, and the calculated solids and 100 Pa of O2 can make it up; RPBE's is often many powers of ten above the others', and can give false etching), and the face keeps its structure. In a cycle, residues stay on top and block the face, and a solid that their chemical potentials favour is only noted. The precursor was also run by itself, on the steps that all its cycles on this face share, and once more with its metal's carbides, nitrides, oxides and phosphides free to grow and one atomic layer of the film within reach. Any carbon of its own can also become graphite, with no barrier, in a third such run, and in no other. In those three its own O, and its N except on a nitride, are crowded as its other fragments are. No other solid has a surface of its own, so the model can miss the growth of an oxide that ends a real window. The cycles ended sooner only where they repeated exactly, or were very slow to integrate. Any others are marked as still changing if their deposit varied by over 5% plus 0.005 atoms a nm² in the last 30, unless they swing. A swing's mean can depend on the time steps. The metal and each calculated compound of the film's two elements can grow, with no barrier to nucleation or to mixing, though a bare metal atom reaches a compound only through its pure solid, and one atomic layer of the earlier film can react in each cycle, or in the whole of a reactant's run by itself. Many windows rest on that depth. Bare foreign adatoms that are under 1e-20 a site name no solid, unless the face also holds islands of them, or bare carbon chains. A gas whose solids weren't calculated is assumed to have another halide's vapour pressure: RuF3 takes RhF3's and RuF4 takes RhF4's. In rev-vdW-DF2 at 300 °C, 37 pairs of one metal's like chlorides, bromides and iodides, of which at least one was under 100 Pa, differed by a mean 0.8 powers of ten (6% of the free energy of vaporisation), and Mo's and Rh's fluorides by up to 4.", "crowding": "A fragment's binding weakens as in DFT's layers of it, or of one with the same two or more atoms other than H, and steeply beyond the densest, which a small cell can make too sharp for a large ligand. Any other, and NH3, is raised by the layer's spreading pressure times its van der Waals footprint, and if it's volatile by at most its binding. Any attraction in DFT's layers is left out, unless single atoms gather into islands. A gas with a calculated vapour pressure counts as volatile above 1e-4 Pa, a sharp switch that can itself start or stop the growth. Only this cycle's own layers lend their curves, so another cycle on this face may crowd the same fragment differently. A molecule that may lie on top of the layer takes almost no room, so one that evaporates slowly can pile up past a layer. A metal complex's saddle is raised as its reactants are, and any other by the mean of its two sides. There are no hydrogen bonds between unlike species, so NH3 and H2O are hindered too much. In 5678 of our rev-vdW-DF2 calculations of a fragment or a saddle in a layer of another, made after this rule was chosen, the mean rise was 0.52 eV, and 0.80 eV by this rule, whose mean error was 0.50 eV (77% of the rises' mean size). 40% of those layers were of O, CO, Cl or F, and 75% on pure metals. A full layer can jam, since a step's products need their whole size in it, which can give a false lack of growth. Growth can be very sensitive to those sizes: making one residue 7% smaller cut one cycle's a hundredfold, and giving fragments that differ only in H their own sizes, in place of one, moved some onsets by over 200 K, in several functionals alike. The model also assumes that H crowds only H, that bare metal atoms crowd only each other, that a co-reactant's own O, N, halogen, Si, B, Al or Zn species crowd only each other (but for O beside a halide or oxide precursor), and that all the rest crowd each other. In DFT's layers those groups do crowd each other. The assumption stands in for a real layer's defects and for reactions on top of it, so the groups' amounts can add up to more than a real face holds. One further run has a single group. Where a layer was calculated in two cells, and its lone fragment binds more strongly in the wider one than in the narrower, that gain is left out, as is any smaller repulsion."}, "checks_against_measurements": ["This model missed our pass mark against published processes (70% of each outcome right, and temperatures within 50 K, better than guessing their median and 75% in order). So did an earlier version, whose cases guided its changes. It ran at its own doses, on flat faces, and is fitted to no case, but wasn't built blind to any. Growth counted, self-limited or not, at any temperature that the paper tried, unless one foreign solid stayed favoured. The figures are rev-vdW-DF2's. Its new cases are too few for a pass. Of 6 processes that grew the metal, it grew it in 3, but all of those are just old cases with one more dose. In 6 that grew an oxide or a nitride, it grew no metal, but nothing else either. For 7 precursors, its temperatures of decomposition were a mean 219 K from the published ones (42% of the absolute temperature; +162 K with its sign), or 120 K (23%; +40 K) if their carbon can become graphite, against 85 K for guessing their median. Many of the published ones are only upper bounds, and one is disputed. On the old cases, which are no test of the changes, it grew the metal in 19 of the 24 that did (RPBE in 4, and rev-vdW-DF2 in 2 if every adsorbate crowds every other), and wrongly in 3 of the 11 that didn't. It was off by 78 K (16%; +58 K) in 18 lowest reported temperatures of growth, against 47 K for guessing, and by 267 K (50%; +255 K) in 8 of decomposition, or 126 K (24%; +37 K) with graphite, against 86 K. Temperatures outside 50 to 650 °C count as those ends, and without graphite 9 of the 15 precursors didn't decompose below 650 °C. Most of the processes that grew the metal burn the ligands of Ru, Rh or Ir, and none confirms the model's growth from a chloride, or of a silicide or an aluminide.", "The model also missed our pass mark on published processes for Co, Cu, Ni, Pt, W and four nitrides, with no silicide or aluminide among them. They were listed beforehand, but the model was then changed after runs on closely related cycles, and a few weren't calculated. In rev-vdW-DF2 it grew the metal in 13 of 15 that did (7 if every adsorbate crowds every other, and 4 in RPBE), though two of those were only a Cu precursor's own decomposition. The count stayed at 13 until more of nitrogen's steps were added, which made it 14, but that came after these results had been seen, so the gain is no test. It grew the metal in just 2 of 12 more that had been set aside as poorer tests. It grew a conducting nitride in 2 of 10 that did, and only from 450 °C. Of 28 that gave an oxide, another nitride or nothing, it wrongly grew the conductor in 11 (4 with that crowding), and nothing in 14. With O₂ or O₃ as the only co-reactant, all 12 processes of Co, Cu, Ni and W really gave oxides, but it gave the metal in 7. It was off by a mean 122 K (23% of the absolute temperature; +89 K with its sign) in 11 lowest reported temperatures of growth, most of all on the nitrides, against 79 K for guessing their median. In 11 temperatures of decomposition, many only bounds and none on Cu or Ni, it was off by 264 K (51%; +264 K), or 135 K (26%; +84 K) with graphite, against 66 K. Those figures count as 650 °C the 2 that didn't grow below that, and the 7 that didn't decompose (1 with graphite).", "Against the tabulated enthalpies of 26 whole reactions of 12 precursors (halides, carbonyls and RuO₄), for each molecule of precursor, the mean absolute error was 1.57 eV (47% of the mean size) in rev-vdW-DF2, 1.59 (47%) in r²SCAN+rVV10, 1.94 (57%) in optB88-vdW and 1.76 (52%) in RPBE. Every one was too far uphill in every method, so the methods' spread doesn't show this error. VASP repeated three of them in all but RPBE, and was a further 0.05 to 0.36 eV uphill (2% to 13% of the error). In rev-vdW-DF2, 93 differences between them of over 0.3 eV (5.1 on average) were 15% off, and 95% had the right sign. So rev-vdW-DF2 missed our pass mark (0.5 eV and 15%). For 3 that burn two precursors' ligands, the mean absolute error was 5.53 eV (8.9% of the mean size) in rev-vdW-DF2, 4.46 (7.1%) in r²SCAN+rVV10, 5.67 (9.1%) in optB88-vdW and 4.88 (7.8%) in RPBE. So rev-vdW-DF2 missed our pass mark (the same).", "Against 15 barriers of small molecules on Ru, Rh, Ir and NiAl, derived from measurements (three are those of functionals that match molecular beams, one of them RPBE), the mean absolute error was 0.41 eV (46% of the mean size) in rev-vdW-DF2, 0.50 (55%) in r²SCAN+rVV10, 0.35 (39%) in optB88-vdW and 0.16 (18%) in RPBE. On average rev-vdW-DF2 put the 7 from the gas 0.56 eV (77%) too low, the 5 splittings on the surface 0.29 eV (31%) too low and the 3 recombinations 0.28 eV (22%) too high. In rev-vdW-DF2, 29 differences between them of over 0.2 eV (0.87 on average) were 58% off, and 86% had the right sign. So rev-vdW-DF2 missed our pass mark (0.2 eV and 25%, with differences under 50% off and 85% right in sign). RPBE met it. Trends between faces are barely tested. No measured case had a halogen, a precursor or a large ligand, or was on Mo or a silicide.", "Against 9 binding energies of H, O and small molecules on Ru, Rh and Ir, derived from measurements, the mean absolute error was 0.33 eV (29% of the mean size) in rev-vdW-DF2, 0.49 (43%) in r²SCAN+rVV10, 0.33 (29%) in optB88-vdW and 0.29 (25%) in RPBE. In rev-vdW-DF2, all of them were too strong. RPBE's error is mostly that of NH₃ and two alkanes, which it binds too weakly or not at all. In rev-vdW-DF2, 7 differences between them of over 0.2 eV (0.61 on average) were 25% off, and 100% had the right sign. So rev-vdW-DF2 missed our pass mark (0.2 eV and 25%, with differences under 50% off and 85% right in sign). Trends between faces are barely tested. No measured case had a halogen, a precursor or a large ligand, or was on Mo or a compound."], "this_network": {"fragments": 57, "steps": {"with a saddle": 77, "with an estimated top": 2, "dropped, since a fragment of theirs falls apart by itself": 2}, "layers": 11}, "how_steps_are_given": "All are for the bare face, and count from reactants that lie apart, so crowding changes them. A rate is the constant times each reactant's coverage, and a landing's is for one site at its dose's pressure. The lists of fastest steps rank only scissions, chosen transfers and desorption, and not additions or most other reverse steps, which may be faster.", "cycle": {"simulation": "rev-vdW-DF2's at 400 °C", "outcome": "self-limited growth, off the film's composition, with solid C favoured; a dose converts or removes nearly all of the main solid within reach, so the amounts may depend on that assumed depth", "its last cycle's balance for each Ru atom, to two figures, without traces but with side reactions, which an endless supply of gas can make huge": "20 Al(CH3CH(CH2)CH3)3(g) + 16 RuF5(g) → 0.97 RuAl2(s) + 3.8 Al(CH3CH(CH2)CH3)2F(g) + 0.91 Al(CH3CH(CH2)CH3)F2(g) + 15 RuF4(g) + 0.36 AlF3(g) + 13 AlF(g) + 0.073 CH3CH(CH3)CH3(g) + 51 CH3C(CH2)CH3(g) + 25 H2(g) + 0.56 HF(g)", "doubt": "On a real face they may stay, or react in another way.", "route": "One closed route along that cycle's net flows, for one unit of RuAl2. Others run beside it, so its net reaction needn't be the balance.", "net": {"reaction": "7 Al(CH3CH(CH2)CH3)3(g) + RuF5(g) → RuAl2(s) + 5 Al(CH3CH(CH2)CH3)2F(g) + 11 CH3C(CH2)CH3(g) + 11/2 H2(g)", "electronic energy, and free energy at 200, 300 and 400 °C with each gas at 1 bar, in eV": {"rev-vdW-DF2": [-5.87, -17.11, -19.13, -21.15], "r²SCAN+rVV10": [-4.86, -16.1, -18.12, -20.14], "optB88-vdW": [-5.51, -16.75, -18.77, -20.79], "RPBE": [-8.14, -19.38, -21.4, -23.42]}, "by_other_methods": {"about": "Enthalpy at 298 K, partly from measurement. The gases and the solid's free atoms are in each method, in Gaussians, with rev-vdW-DF2's vibrations. It has no spin–orbit coupling, whose lowering of a heavy atom would put deposition further downhill. No rate or simulation uses it. Against the tabulated enthalpies of 12 reductions of gaseous halides and oxides by H₂, the mean absolute error was 0.46 eV (20% of the mean size) in ωB97M-V, 0.55 (23%) in ωB97M(2) and 0.35 (15%) in CCSD(T). So ωB97M-V missed our pass mark (0.5 eV and 15%). On the 26 reactions by which the slabs' methods were checked, the mean absolute error was 0.72 eV (21% of the mean size) in ωB97M-V, 0.85 (25%) in ωB97M(2) and 0.32 (9.4%) in CCSD(T). On the 3 that burn ligands, the mean absolute error was 1.68 eV (2.7% of the mean size) in ωB97M-V, 1.68 (2.7%) in ωB97M(2) and 0.32 (2.1%) in CCSD(T) (on the 1 that gave a value). No scored case had Rh or Ir.", "enthalpy_at_25_°C_eV": {"CCSD(T)": -8.39, "ωB97M-V": -7.39, "ωB97M(2)": -7.18}}}, "doses": [{"dose": "RuF5", "sum": "5/6 RuAl2(s) + RuF5(g) → 11/6 Ru(s) + 5/3 AlF3*", "steps": [{"step": "RuF5(g) → RuF5*", "rev-vdW-DF2": [-5.42, 0.0, 1.9, 3.3, 3.7], "r²SCAN+rVV10": [-5.55, 0.0, 0.1, 2.0, 3.2], "optB88-vdW": [-5.67, 0.0, 1.5, 3.7], "RPBE": [-3.82, 0.0, 3.8, 3.7, 3.7]}, {"step": "1/2 RuAl2(s) → 1/2 Ru(s) + Al*", "times": "5/3", "reaction_energy_eV": {"rev-vdW-DF2": 0.15, "r²SCAN+rVV10": 0.28, "optB88-vdW": 0.12, "RPBE": 0.4}}, {"step": "RuF5* + Al* → RuF4* + AlF*", "rev-vdW-DF2": [-2.07, 0.0, 13.0, 13.1, 13.1], "r²SCAN+rVV10": [-2.1, 0.05, 12.6, 12.6, 12.7], "optB88-vdW": [-2.1, 0.0, 13.0, 13.1, 13.1], "RPBE": [-2.24, 0.0, 13.0, 13.1, 13.1], "bonds_at_the_saddle": "Ru–F 2.32 Å, F–Al 2.28 Å", "log10_prefactor": 13.1}, {"step": "RuF4* → RuF3* + F*", "rev-vdW-DF2": [-0.66, 0.47, 7.8, 8.7, 9.3], "r²SCAN+rVV10": [-0.59, 0.41, 8.4, 9.2, 9.7], "optB88-vdW": [-0.52, 0.52, 7.2, 8.2, 8.9], "RPBE": [-0.73, 0.46, 7.8, 8.7, 9.3], "bonds_at_the_saddle": "Ru–F 2.43 Å", "log10_prefactor": 12.8}, {"step": "RuF3* → RuF2* + F*", "note": "In DFT further bonds parted beyond its top.", "rev-vdW-DF2": [-0.23, 0.59, 7.8, 8.9, 9.6], "r²SCAN+rVV10": [-0.15, 0.65, 7.2, 8.4, 9.2], "optB88-vdW": [-0.28, 0.58, 7.9, 9.0, 9.7], "RPBE": [-0.05, 0.5, 8.8, 9.7, 10.4], "bonds_at_the_saddle": "Ru–F 2.80 Å", "log10_prefactor": 14.1}, {"step": "RuF2* → RuF* + F*", "rev-vdW-DF2": [-0.14, 0.64, 7.0, 8.2, 9.0], "r²SCAN+rVV10": [-0.02, 0.67, 6.7, 7.9, 8.8], "optB88-vdW": [-0.09, 0.62, 7.1, 8.3, 9.1], "RPBE": [-0.23, 0.59, 7.5, 8.6, 9.4], "bonds_at_the_saddle": "Ru–F 2.77 Å", "log10_prefactor": 13.8}, {"step": "RuF* → Ru* + F*", "rev-vdW-DF2": [0.22, 0.42, 8.0, 8.8, 9.3], "r²SCAN+rVV10": [0.26, 0.42, 8.0, 8.8, 9.3], "optB88-vdW": [0.17, 0.34, 8.8, 9.4, 9.9], "RPBE": [0.47, 0.55, 6.6, 7.6, 8.3], "bonds_at_the_saddle": "Ru–F 2.63 Å", "log10_prefactor": 12.4}, {"step": "Al* + F* → AlF*", "times": "2/3", "rev-vdW-DF2": [-1.05, 0.04, 12.2, 12.3, 12.4], "r²SCAN+rVV10": [-1.16, 0.03, 12.4, 12.4, 12.5], "optB88-vdW": [-1.03, 0.03, 12.3, 12.4, 12.4], "RPBE": [-1.35, 0.0, 12.8, 12.8, 12.8], "bonds_at_the_saddle": "Al–F 2.66 Å", "log10_prefactor": 12.7}, {"step": "AlF* + F* → AlF2*", "times": "5/3", "rev-vdW-DF2": [-0.42, 0.03, 12.3, 12.3, 12.4], "r²SCAN+rVV10": [-0.44, 0.0, 12.8, 12.8, 12.8], "optB88-vdW": [-0.44, 0.02, 12.4, 12.4, 12.4], "RPBE": [-0.48, 0.0, 12.7, 12.7, 12.7], "bonds_at_the_saddle": "Al–F 2.72 Å", "log10_prefactor": 12.6}, {"step": "AlF2* + F* → AlF3*", "times": "5/3", "rev-vdW-DF2": [-0.4, 0.19, 10.6, 11.0, 11.2], "r²SCAN+rVV10": [-0.55, 0.16, 10.9, 11.2, 11.4], "optB88-vdW": [-0.43, 0.17, 10.8, 11.1, 11.3], "RPBE": [-0.5, 0.15, 11.0, 11.3, 11.5], "bonds_at_the_saddle": "Al–F 2.46 Å", "log10_prefactor": 12.6}, {"step": "Ru* → Ru(s)", "reaction_energy_eV": {"rev-vdW-DF2": -1.53, "r²SCAN+rVV10": -1.58, "optB88-vdW": -1.46, "RPBE": -1.42}}]}, {"dose": "Al(CH3CH(CH2)CH3)3", "sum": "11/6 Ru(s) + 7 Al(CH3CH(CH2)CH3)3(g) + 5/3 AlF3* → 11/6 RuAl2(s) + 5 Al(CH3CH(CH2)CH3)2F(g) + 11 CH3C(CH2)CH3(g) + 11/2 H2(g)", "steps": [{"step": "Al(CH3CH(CH2)CH3)3(g) → Al(CH3CH(CH2)CH3)3*", "times": "7", "rev-vdW-DF2": [-2.67, 0.0, 4.8, 4.7, 4.7], "r²SCAN+rVV10": [-3.06, 0.0, 4.8, 4.7, 4.7], "optB88-vdW": [-2.66, 0.0, 4.8, 4.7, 4.7], "RPBE": [-0.14, 0.0, -0.3, -0.6, -0.8]}, {"step": "Al(CH3CH(CH2)CH3)3* → Al(CH3CH(CH2)CH3)2* + CH3CH(CH2)CH3*", "times": "7", "rev-vdW-DF2": [-0.38, 0.17, 12.3, 12.6, 12.8], "r²SCAN+rVV10": [-0.48, 0.23, 11.7, 12.1, 12.3], "optB88-vdW": [-0.22, 0.18, 12.2, 12.5, 12.7], "RPBE": [-0.51, 0.1, 13.0, 13.1, 13.1], "bonds_at_the_saddle": "Al–C 3.21 Å", "log10_prefactor": 14.0}, {"step": "Al(CH3CH(CH2)CH3)2* → Al(CH3CH(CH2)CH3)* + CH3CH(CH2)CH3*", "times": "2", "rev-vdW-DF2": [-0.33, 0.16, 10.6, 10.9, 11.1], "r²SCAN+rVV10": [-0.42, 0.17, 10.4, 10.7, 11.0], "optB88-vdW": [-0.2, 0.14, 10.7, 11.0, 11.2], "RPBE": [-0.42, 0.14, 10.7, 11.0, 11.2], "bonds_at_the_saddle": "Al–C 2.50 Å", "log10_prefactor": 12.3}, {"step": "Al(CH3CH(CH2)CH3)* → Al* + CH3CH(CH2)CH3*", "times": "2", "rev-vdW-DF2": [0.07, 0.85, 3.9, 5.4, 6.4], "r²SCAN+rVV10": [0.02, 0.93, 3.0, 4.6, 5.8], "optB88-vdW": [0.25, 0.93, 3.0, 4.6, 5.8], "RPBE": [0.7, 1.26, -0.5, 1.7, 3.3], "bonds_at_the_saddle": "Al–C 2.51 Å", "log10_prefactor": 12.8}, {"step": "CH3CH(CH2)CH3* → CH3C(CH2)CH3* + H*", "times": "11", "rev-vdW-DF2": [-0.44, 0.09, 13.0, 13.0, 13.1], "r²SCAN+rVV10": [-0.46, 0.09, 12.9, 13.0, 13.0], "optB88-vdW": [-0.42, 0.11, 12.7, 12.8, 12.9], "RPBE": [-0.34, 0.13, 12.5, 12.6, 12.7], "bonds_at_the_saddle": "C–H 1.53 Å", "log10_prefactor": 13.8}, {"step": "CH3C(CH2)CH3* → CH3C(CH2)CH3(g)", "times": "11", "rev-vdW-DF2": [1.28, 1.28, 4.2, 6.5, 8.1], "r²SCAN+rVV10": [1.46, 1.46, 2.3, 4.9, 6.8], "optB88-vdW": [1.2, 1.2, 5.0, 7.2, 8.7], "RPBE": [0.19, 0.19, 13.0, 13.1, 13.1], "log10_prefactor": 17.8}, {"step": "AlF3* → AlF2* + F*", "times": "5/3", "rev-vdW-DF2": [0.4, 0.59, 7.0, 8.1, 8.8], "r²SCAN+rVV10": [0.55, 0.71, 5.8, 7.1, 8.0], "optB88-vdW": [0.43, 0.6, 6.9, 8.0, 8.8], "RPBE": [0.5, 0.66, 6.3, 7.5, 8.4], "bonds_at_the_saddle": "Al–F 2.46 Å", "log10_prefactor": 13.3}, {"step": "AlF2* → AlF* + F*", "times": "5/3", "rev-vdW-DF2": [0.42, 0.45, 8.3, 9.1, 9.7], "r²SCAN+rVV10": [0.44, 0.44, 8.6, 9.4, 9.9], "optB88-vdW": [0.44, 0.46, 8.2, 9.1, 9.7], "RPBE": [0.48, 0.48, 8.1, 8.9, 9.5], "bonds_at_the_saddle": "Al–F 2.72 Å", "log10_prefactor": 13.1}, {"step": "AlF* → Al* + F*", "times": "5/3", "rev-vdW-DF2": [1.05, 1.09, 1.0, 3.0, 4.4], "r²SCAN+rVV10": [1.16, 1.19, -0.1, 2.1, 3.7], "optB88-vdW": [1.03, 1.06, 1.3, 3.3, 4.6], "RPBE": [1.35, 1.35, -1.7, 0.8, 2.5], "bonds_at_the_saddle": "Al–F 2.66 Å", "log10_prefactor": 12.6}, {"step": "Al(CH3CH(CH2)CH3)2* + F* → Al(CH3CH(CH2)CH3)2F*", "times": "5", "rev-vdW-DF2": [-0.56, 0.0, 13.0, 13.0, 12.9], "r²SCAN+rVV10": [-0.59, 0.0, 13.0, 13.1, 13.1], "optB88-vdW": [-0.57, 0.0, 13.0, 12.9, 12.9], "RPBE": [-0.53, 0.0, 13.0, 13.1, 13.1], "bonds_at_the_saddle": "Al–F 2.91 Å", "log10_prefactor": 13.0}, {"step": "Al(CH3CH(CH2)CH3)2F* → Al(CH3CH(CH2)CH3)2F(g)", "times": "5", "rev-vdW-DF2": [2.26, 2.26, -5.3, -1.0, 1.9], "r²SCAN+rVV10": [2.58, 2.58, -8.6, -3.8, -0.5], "optB88-vdW": [2.28, 2.28, -5.4, -1.1, 1.8], "RPBE": [0.37, 0.37, 13.0, 13.1, 13.1], "log10_prefactor": 18.9}, {"step": "1/2 Ru(s) + Al* → 1/2 RuAl2(s)", "times": "11/3", "reaction_energy_eV": {"rev-vdW-DF2": -0.15, "r²SCAN+rVV10": -0.28, "optB88-vdW": -0.12, "RPBE": -0.4}}, {"step": "2 H* → H2*, with no saddle by assumption", "times": "11/2", "note": "Many starts of H2* fell apart as they relaxed on the learned potential PET-MAD, so the simulation lets it split and rejoin with no saddle, beside any path that has one. DFT didn't test that.", "reaction_energy_eV": {"rev-vdW-DF2": 0.52, "r²SCAN+rVV10": 0.66, "optB88-vdW": 0.5, "RPBE": 0.49}}, {"step": "H2* → H2(g)", "times": "11/2", "rev-vdW-DF2": [0.78, 0.78, 6.4, 7.8, 8.7], "r²SCAN+rVV10": [0.94, 0.94, 4.7, 6.4, 7.5], "optB88-vdW": [0.69, 0.69, 7.4, 8.6, 9.4], "RPBE": [0.56, 0.56, 8.7, 9.7, 10.4], "log10_prefactor": 14.7}]}]}, "competing_reactions": {"fastest_steps_of_each_reactant_and_ligand": {"RuF5*": [{"step": "RuF5* + Al* → RuF4* + AlF*", "values": "as above"}, {"step": "RuF5* → RuF4* + F*", "note": "In DFT further bonds parted beyond its top.", "rev-vdW-DF2": [-1.02, 0.1, 12.6, 12.7, 12.9], "r²SCAN+rVV10": [-0.94, 0.13, 12.2, 12.4, 12.6], "optB88-vdW": [-1.07, 0.08, 12.7, 12.9, 13.0], "RPBE": [-0.89, 0.04, 13.0, 13.1, 13.1], "bonds_at_the_saddle": "Ru–F 2.27 Å", "log10_prefactor": 13.6}, {"step": "Al(CH3CH(CH2)CH3)2* + RuF5* → Al(CH3CH(CH2)CH3)2F* + RuF4*", "rev-vdW-DF2": [-1.58, 0.29, 10.2, 10.7, 11.1], "r²SCAN+rVV10": [-1.53, 0.36, 9.4, 10.1, 10.5], "optB88-vdW": [-1.64, 0.17, 11.5, 11.7, 11.9], "RPBE": [-1.42, 0.26, 10.6, 11.0, 11.3], "bonds_at_the_saddle": "Ru–F 2.33 Å, Al–F 2.53 Å", "log10_prefactor": 13.3}, {"step": "RuF5* → RuF5(g)", "rev-vdW-DF2": [5.42, 5.42, -39.0, -29.1, -22.2], "r²SCAN+rVV10": [5.55, 5.55, -40.4, -30.3, -23.2], "optB88-vdW": [5.67, 5.67, -41.7, -31.3, -24.0], "RPBE": [3.82, 3.82, -22.0, -15.0, -10.2], "log10_prefactor": 18.6}], "Al(CH3CH(CH2)CH3)3*": [{"step": "Al(CH3CH(CH2)CH3)3* → Al(CH3CH(CH2)CH3)2* + CH3CH(CH2)CH3*", "values": "as above"}, {"step": "Al(CH3CH(CH2)CH3)3* + RuF5* → Al(CH3CH(CH2)CH3)3F* + RuF4*", "note": "In DFT further bonds parted beyond its top.", "rev-vdW-DF2": [-0.77, 0.39, 7.7, 8.4, 9.0], "r²SCAN+rVV10": [-0.67, 0.36, 8.0, 8.7, 9.2], "optB88-vdW": [-1.03, 0.36, 8.0, 8.7, 9.1], "RPBE": [-0.9, 0.73, 4.1, 5.5, 6.4], "bonds_at_the_saddle": "Ru–F 2.15 Å, Al–F 3.04 Å", "log10_prefactor": 11.9}, {"step": "Al(CH3CH(CH2)CH3)3* → Al(CH3CH(CH2)CH3)3(g)", "rev-vdW-DF2": [2.67, 2.67, -8.9, -3.8, -0.3], "r²SCAN+rVV10": [3.06, 3.06, -13.0, -7.2, -3.2], "optB88-vdW": [2.66, 2.66, -8.8, -3.8, -0.3], "RPBE": [0.14, 0.14, 13.0, 13.1, 13.1], "log10_prefactor": 19.6}], "CH3CH(CH2)CH3*": [{"step": "CH3CH(CH2)CH3* → CH3C(CH2)CH3* + H*", "values": "as above"}]}, "the_precursor_alone": {"gases_given_off_less_taken_up_per_nm2": {"RuF5(g)": -8.7, "RuF4(g)": 3.7, "AlF(g)": 2.6, "AlF3(g)": 0.56, "[RuF5]2(g)": -0.072}, "left_on_each_nm2": {"F*": 12, "AlF3*": 4.3}, "doubt": "On a real face they may stay, or react in another way.", "one_of_its_routes": "RuF5(g) → RuF4(g) + F*", "steps": [{"step": "RuF5(g) → RuF5*", "values": "as above"}, {"step": "RuF5* → RuF4* + F*, with no saddle by assumption", "note": "Many starts of RuF5* fell apart as they relaxed on the learned potential PET-MAD, so the simulation lets it split and rejoin with no saddle, beside any path that has one. DFT didn't test that.", "reaction_energy_eV": {"rev-vdW-DF2": -1.02, "r²SCAN+rVV10": -0.94, "optB88-vdW": -1.07, "RPBE": -0.89}}, {"step": "RuF4* → RuF4(g)", "rev-vdW-DF2": [5.24, 5.24, -36.2, -26.7, -20.0], "r²SCAN+rVV10": [5.11, 5.11, -34.9, -25.5, -19.0], "optB88-vdW": [5.46, 5.46, -38.6, -28.6, -21.7], "RPBE": [3.62, 3.62, -19.0, -12.4, -7.9], "log10_prefactor": 19.4}]}, "by_thermodynamics": {"RuF5": {"reaction": "10/3 RuAl(s) + [RuF5]2(g) → 10/3 AlF3(s) + 16/3 Ru(s)", "electronic energy, and free energy at 200, 300 and 400 °C with each gas at 1 bar, in eV": {"rev-vdW-DF2": [-24.64, -23.06, -22.75, -22.44], "r²SCAN+rVV10": [-25.3, -23.71, -23.4, -23.09], "optB88-vdW": [-25.5, -23.91, -23.61, -23.3], "RPBE": [-20.86, -19.27, -18.97, -18.65]}}, "Al(CH3CH(CH2)CH3)3": {"reaction": "2 RuAl(s) + Al(CH3CH(CH2)CH3)3(g) → Ru2Al3(s) + 21/4 C(s) + 27/4 CH4(g)", "electronic energy, and free energy at 200, 300 and 400 °C with each gas at 1 bar, in eV": {"rev-vdW-DF2": [-3.47, -7.3, -8.0, -8.69], "r²SCAN+rVV10": [-3.66, -7.48, -8.19, -8.87], "optB88-vdW": [-3.37, -7.19, -7.9, -8.58], "RPBE": [-3.77, -7.59, -8.3, -8.98]}}}}, "simulated_growth": {"about": "Simulated every 25 °C. Growth is the metal's atoms a nm² in the last cycle, and counts from 0.15. That deposit may then still be changing, by tenfold or more. What one reactant deposits otherwise is named at about that share, and etching is a net loss of the metal. Such rates assume an endless supply of gas. Self-limited growth needn't be saturated, since the cycle may clear the residues that stop a reactant by itself. A window is where growth is self-limited, the metal's share of the deposit is within 9 at.% of the film's, the precursor doesn't go on depositing with its residues, and no foreign solid is named. One is named only if it's favoured at the end of every dose (in unlimited growth, of the precursor's), among the elements and the incomplete set of compounds, nearly all binary, that were calculated. The face also has to hold over one atom a nm² of each of its foreign elements, even if only in whole ligands, so a solid may be favoured within a window too. Of several, the one that gains most for each of its atoms is named, though another may be more stable. Where the cycles swing, and no solid passes that test in all of them, one that passes it in over half of them is named. All four functionals put every checked deposition from a halide, a carbonyl or RuO4 too far uphill, by about half of its enthalpy's mean size, so a lack of growth, or etching, may be false even where they agree.", "doubt": "That rate is an upper bound, and the pressure can be several powers of ten off, so any etching, onset or end of growth there is unsure. At 375 °C in rev-vdW-DF2 the cycles don't settle, but swing, and their mean is given. Such swings need the model's uniform layer, and may not be real.", "rev-vdW-DF2": {"outcomes": {"50 °C": "no growth of RuAl", "75 to 350 °C": "no growth of RuAl, with solid AlF3 favoured", "375 to 500 °C": "self-limited growth, off the film's composition, with solid C favoured; a dose converts or removes nearly all of the main solid within reach, so the amounts may depend on that assumed depth", "525 °C": "growth, off the film's composition, with solid C favoured; a dose converts or removes nearly all of the main solid within reach, so the amounts may depend on that assumed depth; the co-reactant by itself, from the clean face, goes on depositing its own metal", "550 to 650 °C": "the cycles deposit an excess of the co-reactant's metal, off the film's composition, with solid C favoured; a dose converts or removes nearly all of the main solid within reach, so the amounts may depend on that assumed depth; the co-reactant by itself, from the clean face, goes on depositing its own metal"}, "°C": [100, 150, 250, 350], "Ru in a cycle": [0, 0, 0, 0, 0, 0, 1.6], "Al in a cycle": [0, 0, 0, -0.03, 0, 0], "Ru from the precursor alone": [0, 0, 0, 0, 0, 0, 0], "atoms from Al(CH3CH(CH2)CH3)3 alone, in one dose after a long exposure of the clean face": [0, 0, 0.028, 0.023, 0.022, 0.03, 0.11], "where_the_film_loses_almost_only_Al,_which_can't_last": "250 °C", "where_the_layer_swings_from_cycle_to_cycle_so_that_the_last_ones'_mean_is_given": "375 °C", "at_350_°C_where_the_cycles_give_no_growth": {"left_on_each_nm2": {"F*": 12, "AlF3*": 1.0, "Al(CH3CH(CH2)CH3)3F*": 1.0}}}, "r²SCAN+rVV10": {"outcomes": {"50 to 75 °C": "no growth of RuAl", "100 to 150 °C": "no growth of RuAl, with solid AlF3 favoured", "175 to 200 °C": "no growth of RuAl, with solid AlF3 favoured; the co-reactant by itself, from the clean face, goes on depositing its own metal", "225 to 425 °C": "no growth of RuAl, with solid AlF3 favoured", "450 °C": "no growth of RuAl, with solid AlF3 favoured; the co-reactant by itself, from the clean face, goes on depositing its own metal", "475 to 500 °C": "no growth of RuAl, with solid C favoured; the co-reactant by itself, from the clean face, goes on depositing its own metal", "525 to 600 °C": "growth, off the film's composition, with solid C favoured; a dose converts or removes nearly all of the main solid within reach, so the amounts may depend on that assumed depth; the co-reactant by itself, from the clean face, goes on depositing its own metal", "625 to 650 °C": "the cycles deposit an excess of the co-reactant's metal, off the film's composition, with solid C favoured; a dose converts or removes nearly all of the main solid within reach, so the amounts may depend on that assumed depth; the co-reactant by itself, from the clean face, goes on depositing its own metal"}, "°C": [100, 150, 250, 350], "Ru in a cycle": [0, 0, 0, 0, 0, 0, 0], "Al in a cycle": [0, 0, 0, 0, 0, 0, -0.028], "Ru from the precursor alone": [0, 0, 0, 0, 0, 0, 0], "atoms from Al(CH3CH(CH2)CH3)3 alone, in one dose after a long exposure of the clean face": [0, 0, 0.15, 0.029, 0.018, 0.021, 0.029], "where_the_film_loses_almost_only_Al,_which_can't_last": "400 °C", "where_the_layer_swings_from_cycle_to_cycle_so_that_the_last_ones'_mean_is_given": "450 and 500 °C", "at_400_°C_where_the_cycles_give_no_growth": {"left_on_each_nm2": {"F*": 12, "AlF3*": 4.9}}}, "optB88-vdW": {"outcomes": {"50 °C": "no growth of RuAl", "75 to 375 °C": "no growth of RuAl, with solid AlF3 favoured", "400 °C": "no growth of RuAl, with solid AlF3 favoured; the co-reactant by itself, from the clean face, goes on depositing its own metal", "425 to 500 °C": "growth, off the film's composition, with solid C favoured; a dose converts or removes nearly all of the main solid within reach, so the amounts may depend on that assumed depth; the co-reactant by itself, from the clean face, goes on depositing its own metal", "525 to 650 °C": "the cycles deposit an excess of the co-reactant's metal, off the film's composition, with solid C favoured; a dose converts or removes nearly all of the main solid within reach, so the amounts may depend on that assumed depth; the co-reactant by itself, from the clean face, goes on depositing its own metal"}, "°C": [100, 150, 250, 350], "Ru in a cycle": [0, 0, 0, 0, 0, 0, 0], "Al in a cycle": [0, 0, 0, -0.048, 0, 0, 0], "Ru from the precursor alone": [0, 0, 0, 0, 0, 0, 0], "atoms from Al(CH3CH(CH2)CH3)3 alone, in one dose after a long exposure of the clean face": [0, 0, 0.12, 0.032, 0.026, 0.049, 0.38], "where_the_film_loses_almost_only_Al,_which_can't_last": "250 °C", "where_the_layer_swings_from_cycle_to_cycle_so_that_the_last_ones'_mean_is_given": "425 °C", "at_400_°C_where_the_cycles_give_no_growth": {"left_on_each_nm2": {"F*": 12, "Al(CH3CH(CH2)CH3)3F*": 1.2, "AlF3*": 0.087}}}, "RPBE": {"outcomes": {"50 to 125 °C": "no growth of RuAl, with solid AlF3 favoured", "150 °C": "no growth of RuAl", "175 to 275 °C": "no growth of RuAl, with solid C favoured", "300 to 525 °C": "no growth of RuAl", "550 to 600 °C": "etching", "625 to 650 °C": "etching; the co-reactant by itself, from the clean face, goes on depositing its own metal"}, "°C": [100, 150, 250, 350], "Ru in a cycle": [0, 0, 0, 0, 0, 0, 0], "Al in a cycle": [0, 0, 0, 0, 0, 0, 0], "Ru from the precursor alone": [0, 0, 0, 0, 0, 0, 0], "where_the_film_loses_almost_only_Al,_which_can't_last": "125 °C", "at_400_°C_where_the_cycles_give_no_growth": {"left_on_each_nm2": {"F*": 12}}}, "rev-vdW-DF2, if every adsorbate crowds every other": {"50 to 375 °C": "no growth of RuAl, with solid AlF3 favoured", "400 °C": "self-limited growth, off the film's composition, with solid C favoured", "425 °C": "self-limited growth, with solid C favoured; a dose converts or removes nearly all of the main solid within reach, so the amounts may depend on that assumed depth", "450 °C": "no growth of RuAl, with solid AlF3 favoured", "475 to 650 °C": "no growth of RuAl"}, "rev-vdW-DF2, if a metal atom can join or leave the film with one halogen, as at a kink": {"50 °C": "no growth of RuAl", "75 to 350 °C": "no growth of RuAl, with solid AlF3 favoured", "375 to 500 °C": "self-limited growth, off the film's composition, with solid C favoured; a dose converts or removes nearly all of the main solid within reach, so the amounts may depend on that assumed depth", "525 °C": "growth, off the film's composition, with solid C favoured; a dose converts or removes nearly all of the main solid within reach, so the amounts may depend on that assumed depth; the co-reactant by itself, from the clean face, goes on depositing its own metal", "550 to 650 °C": "the cycles deposit an excess of the co-reactant's metal, off the film's composition, with solid C favoured; a dose converts or removes nearly all of the main solid within reach, so the amounts may depend on that assumed depth; the co-reactant by itself, from the clean face, goes on depositing its own metal"}}, "one_simulated_cycle": {"about": "Only the largest amounts are given.", "doses": [{"dose": "RuF5", "gases_given_off_less_taken_up": {"RuF5(g)": -25, "RuF4(g)": 23, "AlF(g)": 20, "CH3C(CH2)CH3(g)": 1.4, "HF(g)": 0.87, "AlF3(g)": 0.56, "H2(g)": 0.21}, "left_after_its_purge": {"CCC*": 5.2, "AlF3*": 4.3, "F*": 0.23}, "change_in_solids": {"Ru(s)": 6.5, "RuAl2(s)": -4.8, "Ru2Al3(s)": -0.028}}, {"dose": "Al(CH3CH(CH2)CH3)3", "gases_given_off_less_taken_up": {"CH3C(CH2)CH3(g)": 77, "H2(g)": 39, "Al(CH3CH(CH2)CH3)3(g)": -31, "Al(CH3CH(CH2)CH3)2F(g)": 5.9, "Al(CH3CH(CH2)CH3)F2(g)": 1.3, "CH3CH(CH3)CH3(g)": 0.11, "AlF(g)": 0.017}, "left_after_its_purge": {"Al*": 8.6, "CCC*": 5.3, "AlF*": 4.5, "Al(CH3CH(CH2)CH3)*": 1.5}, "change_in_solids": {"Ru(s)": -6.5, "RuAl2(s)": 6.3, "Ru2Al3(s)": 0.037, "Ru4Al13(s)": 0.025}}], "atoms_still_piling_up_in_each_cycle": {"H": 0.035, "C": 0.015}}, "simulated_window_up_to_400_°C": {"rev-vdW-DF2": "none", "r²SCAN+rVV10": "none", "optB88-vdW": "none", "RPBE": "none", "agreement": "No functional has one.", "rev-vdW-DF2, if every adsorbate crowds every other": "none", "rev-vdW-DF2, if a metal atom can join or leave the film with one halogen, as at a kink": "none", "self-limited growth, without the window's other conditions": {"rev-vdW-DF2": "375 to 400 °C", "r²SCAN+rVV10": "none", "optB88-vdW": "none", "RPBE": "none"}}}